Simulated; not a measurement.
{"formula": "Sc4Ag3Au2", "space_group": "P-3m1", "property": "electric field gradients and quadrupole couplings", "method": {"name": "r²SCAN", "program": "dft", "known_error": "These runs use's own PAW data, which differ from the ground state's."}, "notes": ["The gradients are for atoms at rest. Vzz is the tensor's principal value of largest size. A coupling is the size of eQVzz/h, for the isotope's tabulated quadrupole moment Q (Stone, IAEA, INDC(NDS)-0833, 2021). A site's number counts its element's sites in the structure's order.", "Spin–orbit coupling is left out, which can move the gradients at and beside Au. In our tests it moved some heavy elements' by next to nothing, and Bi's in Bi₂Se₃ by over half."], "values": {"sites": {"Sc1": {"Vzz_1e21_V_per_m2": -0.07, "asymmetry": 0.0, "isotope": "45Sc", "quadrupole_coupling_size_MHz": 0.362, "highest_NQR_line_MHz": 0.077}, "Sc2": {"Vzz_1e21_V_per_m2": 2.69, "asymmetry": 0.0, "isotope": "45Sc", "quadrupole_coupling_size_MHz": 14.3, "highest_NQR_line_MHz": 3.07}, "Ag1": {"Vzz_1e21_V_per_m2": -2.16, "asymmetry": 0.0}, "Ag2": {"Vzz_1e21_V_per_m2": 5.94, "asymmetry": 0.0}, "Au": {"Vzz_1e21_V_per_m2": 12.3, "asymmetry": 0.0, "Vzz_axis": "along c (along its bonds to Ag and Sc)", "isotope": "197Au", "quadrupole_coupling_size_MHz": 163, "highest_NQR_line_MHz": 81.4}}}, "structure": {"cell": {"a": 4.734, "c": 9.03}, "sites": [["Sc", "2c", 0, 0, 0.3333], ["Sc", "2d", "1/3", "2/3", 0.1216], ["Ag", "1a", 0, 0, 0], ["Ag", "2d", "1/3", "2/3", 0.4907], ["Au", "2d", "1/3", "2/3", 0.8144]], "relaxed_in": "r²SCAN", "starting_structure": "a calculated one from the Alexandria database"}, "ground_state": {"method": "r²SCAN", "program": "dft", "energy_above_hull_meV_per_atom": 79, "magnetic_order": "none"}, "notes_on_the_results": {"notes": ["By Löwdin's projections in the DFT code, Au's d orbitals hold 9.57 electrons, and dxy + dx²−y² − (dxz + dyz)/2 − dz² is −0.02, with z along the axis of Vzz. These counts move charge from anions to cations, so they compare only between sites with like neighbours, and to about 0.03 electron. A positive imbalance makes Vzz more positive, but uneven p orbitals, which aren't counted, often outweigh it.", "The gradient at Au is less sure than the known error says. Those of linear gold(I) were 11 to 38% too small, and those of square-planar gold(III) up to 1.9 mm/s off, most of all where the measured one is near zero.", "At Sc1, Sc2, Ag1 and Ag2, a coarser mesh of k-points may change the gradient by up to a quarter, or by 0.04 × 10²¹ V/m² where it is small."]}, "run_times": {"this_property": ["r²SCAN single point with electric field gradients (9 atoms, 2,601 k-points): 1.8 min on 4 vCPUs (Intel Xeon).", "r²SCAN single point with electric field gradients on a coarser k-mesh as a check (9 atoms, 1,344 k-points): 44 s on 4 vCPUs (Intel Xeon).", "r²SCAN single point (9 atoms, 576 k-points): 28 s on 4 vCPUs (Intel Xeon).", "Together these used 12 vCPU-minutes."]}}